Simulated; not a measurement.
{"formula": "Ba2AgIn2", "space_group": "C2/m", "property": "optical response and colour of a metal", "method": {"name": "r²SCAN", "program": "dft", "known_error": "In our tests on 21 metals, its reflectance near 633 nm missed the measured one by 4 percentage points in the median, but by 19 to 28 in copper, TiN and AuAl₂, and in an earlier test by 38 in VN."}, "notes": ["The spectrum is that of independent particles, without local fields or spin–orbit coupling. The free electrons' damping isn't calculated, but taken as 0.1 eV. The transitions between bands are smeared by 0.1 eV, and their lifetimes, which would smooth peaks and dips, are left out.", "A reflectance is a flat surface's at normal incidence, and the colour is that of its mirror reflection in daylight. They and ε are means over polarisations. The film is free-standing and has that mean ε, and the sunlight is AM1.5G. The sphere is far smaller than the wavelength, and a value for a range is a mean over photon energy.", "r²SCAN puts the filled d bands of Ag too high, so any transitions from them begin too low, in a true metal by some tenths of an eV.", "The lowest plasmon is taken as the first energy at which ε₁ rises through zero with an ε₂ under 2, or under 5 if that zero is sharp. The strongest peak of energy loss can lie far higher. Over 8 eV ε₁ often grazes zero, so the plasmon can be many eV wide, and another zero could have counted. Its energy hasn't been tested against measurement."], "values": {"unscreened_plasma_energy_of_free_electrons_eV": 2.22, "least_unscreened_plasma_energy_over_polarisations_eV": 1.78, "polarisation_of_plasmon_and_onset": "in the direction in which the crystal conducts best", "lowest_plasmon_eV": 9.25, "interband_onset_eV": null, "reflectance_percent": {"450 nm": 56, "550 nm": 55, "633 nm": 55, "650 nm": 54}, "permittivity_at_633_nm": {"ε1": -1.1, "ε2": 21}, "interband_ε2": {"0.5 eV": 30, "0.75 eV": 29, "1 eV": 27, "1.25 eV": 27, "1.5 eV": 27, "2 eV": 20, "3 eV": 12, "5 eV": 3.7}, "plasmonic_quality_−ε1/ε2_at_633_nm": 0.05, "colour_CIELAB": {"L*": 79, "a*": 1, "b*": -2, "C*": 2}, "sunlight_absorbed_by_an_opaque_piece_percent": 45, "daylight_through_a_10_nm_film_percent": 25, "width_of_hyperbolic_range_eV": 0.0, "absorption_of_a_small_sphere_in_water_um2_per_um3": {"400 to 700 nm": 17, "700 to 1350 nm": 5.2}, "mean_interband_ε2_from_800_to_2500_nm": 28}, "structure": {"cell": {"a": 12.839, "b": 5.315, "c": 10.277, "beta": 110.73}, "sites": [["Ba", "4i", 0.113, 0, 0.3963], ["Ba", "4i", 0.1578, 0, 0.0131], ["Ag", "4i", 0.2231, 0, 0.7293], ["In", "4i", 0.3988, 0, 0.3385], ["In", "4i", 0.4619, 0, 0.8504]], "relaxed_in": "r²SCAN", "starting_structure": "a calculated one from the Alexandria database"}, "ground_state": {"method": "r²SCAN", "program": "dft", "energy_above_hull_meV_per_atom": 49, "magnetic_order": "none"}, "notes_on_the_results": {"notes": ["The free electrons' plasma energy is 2.22 eV (2.5 along a, 2.3 along b and 1.8 perpendicular to the ab plane). The plasmon is given for light polarised in the direction in which the crystal conducts best. That polarisation's ε₁ first rises through zero at 0.47 eV, but with an ε₂ of 36 that is too damped to count as a plasmon. The lowest zero that is sharp, or has little loss, is the plasmon at 9.25 eV.", "For light polarised in the direction in which the crystal conducts best, the ε₂ of the transitions between bands is already over 1 at 0.3 eV, the lowest energy that is looked at, so no onset is given. A clear window, in which it stays under 1 just above the plasmon, is looked for only where the plasmon lies under 5 eV.", "At 633 nm, by axis, ε is −7.8 + 26i at 48° from c, −0.85 + 21i at 28° from a and 5.3 + 15i along b. Depending on the polarisation, the reflectance runs from 45 to 64%, a contrast of 19 points.", "The absorption of a small sphere of it in water has no strong, clear peak between 0.5 and 5 eV, but rises to 119 μm² per μm³ by 5 eV. The sphere's plasmon needs ε₁ near −3.5 and a small ε₂.", "From 1.62 eV to 2.80 eV, ε₁ is negative for one polarisation and positive for another, and that is the widest of several such stretches. But to count as hyperbolic it has to be larger in size than ε₂ in both, and no such range is 0.05 eV wide. Within that stretch it comes nearest at 1.99 eV, where ε is −8.1 + 25i at 48° from c and 5.0 + 16i along b."]}, "run_times": {"this_property": ["r²SCAN single point with independent-particle optics (10 atoms, 192 k-points, 174 bands, k·p interpolation between the k-points): 61 s on 16 vCPUs (AMD EPYC)."]}}